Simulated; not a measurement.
{"step": "AlH3(N(CH3)3)* → AlH2(N(CH3)3)* + H*", "covered_by": "acac*, 5 in the cell, or 3.1 a nm²", "abbreviations": {"acac": "acetylacetonate, C5H7O2"}, "face": "Ir(111)", "about": "Part of a network of reactions for the thermal atomic layer deposition of Ir on itself. The slab was cut from the crystal at rev-vdW-DF2's lattice (a = 3.859 Å), and is 11.1 Å thick, with its lowest 67% of atoms held. In rev-vdW-DF2's tests of this slab with Cl, CO and an adatom, a finer k-mesh than the energies' moved an energy of adsorption by up to 0.02 eV (1.0%), a wider cell (where the site was the same) by 0.05 eV (2.3%), and more held layers by 0.06 eV (2.9%), where the percentages are of those energies' mean size.", "method": "Plane-wave PAW DFT in our DFT code. rev-vdW-DF2 made the structures and vibrations, from starts that learned potentials proposed, and r²SCAN+rVV10, optB88-vdW and RPBE are single points on those structures. optB88-vdW is close kin to rev-vdW-DF2, so their agreement shows little. RPBE has no dispersion, so it binds large fragments too weakly, to the slab and to each other. A star marks what is adsorbed. Energies are electronic, with no zero-point energy unless they say so. PET-MAD ran with D3 dispersion. The slab is Ir150, with its lowest 100 atoms held, in a cell of 1.61 nm² by 30 Å, with a dipole correction. Its k-mesh is 2×2 shifted for structures and 3×3 shifted for energies, which are extrapolated from a Gaussian smearing of 0.2 eV. Each energy had a search for lower electronic states. rev-vdW-DF2's also tested for a magnet, and the other methods have spin only where it found one. In a bond or a structure the slab's atoms are marked (s) and the layer's (l), and z is from the slab's highest atom under the layer alone. Atoms count as bonded within 1.22 times the sum of their covalent radii plus 0.1 Å, and hollows of different stacking aren't told apart. Wavenumbers are with the slab held still, so by the reduced mass the stretch of a bond to one of its atoms is too low, by up to about half where that atom is much the lighter. The layer is held still too, so the stretch of a heavy atom's bond to one of its light atoms can be several times too low. The layer's copies are spectators, and whatever the equation names is added to them. Every structure has that same count, which stay whole on the slab but are arranged anew, and its energy is taken against the layer alone, as its own search arranged it, which needn't be the lowest way. What is added can squeeze the spectators into the rest of a small cell, which can cost more than on a wide face at this coverage. Only a metal atom that is added, bare or in a complex, may bond to spectators, and not if one of its ligands is their like. Any other bond to one counts as another species, and so as another step. Whether such a layer would form, or last at a process's temperature, isn't tested here. Each reactant and product is at its lowest found, in a cell of its own with the whole layer. But AlH3(N(CH3)3)* was sought by landing the free molecule, so a lower form may lie behind a barrier. A path may pass through such a form, and the values still count from the given one.", "the_layer_alone_in_rev-vdW-DF2": {"copies_by_their_bonds": {"C to 1 Ir; O to 1 Ir (×2)": 3, "C to 1 Ir (×2); O to 1 Ir (×2)": 2}}, "search": "The learned potential PET-MAD began 18 scans and 40 guesses with the bonds half made, tried tops in 80 further arrangements of the spectators, and refined the lowest. DFT tried 3 of its lowest paths, and a lower one may exist. Moves between sites, of the spectators too, are taken to be faster than the step.", "known_errors": ["Against 15 barriers of small molecules on Ru, Rh, Ir and NiAl, derived from measurements (three are those of functionals that match molecular beams, one of them RPBE), the mean absolute error was 0.41 eV (46% of the mean size) in rev-vdW-DF2, 0.50 (55%) in r²SCAN+rVV10, 0.35 (39%) in optB88-vdW and 0.16 (18%) in RPBE. On average rev-vdW-DF2 put the 7 from the gas 0.56 eV (77%) too low, the 5 splittings on the surface 0.29 eV (31%) too low and the 3 recombinations 0.28 eV (22%) too high. In rev-vdW-DF2, 29 differences between them of over 0.2 eV (0.87 on average) were 58% off, and 86% had the right sign. So rev-vdW-DF2 missed our pass mark (0.2 eV and 25%, with differences under 50% off and 85% right in sign). RPBE met it. Trends between faces are barely tested. No measured case had a halogen, a precursor or a large ligand, or was on Mo or a silicide.", "In all 26 whole reactions that were checked against tabulated enthalpies (of metal halides, carbonyls and RuO₄), all four methods put the way from the gaseous precursor to the film too far uphill, by a mean 1.6 to 1.9 eV a molecule (47% to 57% of the mean size). Their spread doesn't show this error, and how it's shared among the steps is unknown.", "That check is of clean faces. Among spectators only two values were checked, water's binding among O on Ru and CO's barrier to burning among O on Rh (with 0.44 of a layer, against the measured 0.5), and the mean absolute error was 0.18 eV (20% of the mean size) in rev-vdW-DF2, 0.33 (37%) in r²SCAN+rVV10, 0.18 (21%) in optB88-vdW and 0.27 (30%) in RPBE. These are too few for a pass.", "A lower arrangement may exist. A fragment that is no step's reactant has seldom had such a start.", "Of 161 random states and tops on covered faces, a search twice as long from another seed found one lower by over 0.1 eV for 29 (18%), by 1.12 eV at most, and only a higher one for 25. It found one for 1 of the 2 that had none.", "In 14 random cases with no spin in the narrower cells, VASP's r²SCAN+rVV10 gave the saddles' heights over their two ends within 0.008 eV of this program's on average (1.0% of their mean size), and 0.04 eV at worst."], "outcome": "The top is a saddle that was converged on DFT's forces, with a negative curvature along its mode. DFT relaxations from its two sides gave the structures before and after it. Those could stop at 0.05 eV/Å, so either may be a shelf and no true minimum.", "top_above_the_reactants_eV": {"covered": {"rev-vdW-DF2": 0.27, "r²SCAN+rVV10": 0.31, "optB88-vdW": 0.29, "RPBE": 0.24, "range": "0.07 eV, 25% of their mean size (0.04 eV without RPBE)"}, "clean": {"rev-vdW-DF2": 0.11, "r²SCAN+rVV10": 0.14, "optB88-vdW": 0.13, "RPBE": 0.12}}, "top_above_the_free_molecule_eV": {"covered": {"r²SCAN+rVV10": -3.81, "optB88-vdW": -3.04, "RPBE": -0.97, "signs": "agree"}, "clean": {"rev-vdW-DF2": -4.38, "r²SCAN+rVV10": -5.14, "optB88-vdW": -4.14, "RPBE": -3.21}}, "rise_of_the_top_from_the_clean_face_eV": {"r²SCAN+rVV10": 1.33, "optB88-vdW": 1.11, "RPBE": 2.24, "signs": "agree"}, "rates": {"about": "By transition-state theory, at kT/h over the highest in free energy of the top and the two sides, with no tunnelling, diffusion or count of equivalent paths. Where two fragments meet, a constant is per site, and is to be multiplied by both coverages. The adsorbate's atoms vibrate harmonically on a rigid slab, with imaginary modes and those under 50 cm⁻¹ raised to that, which understates the entropy of what is loosely bound. They leave out the layer's own vibrations and the entropy of its arrangements. The products apart have no energy here, so no rise to them is counted.", "°C": [200, 300, 400], "forward": {"rev-vdW-DF2_zero_point_change_to_the_top_eV": -0.07, "rev-vdW-DF2_prefactor_over_the_top_at_300_°C_per_s": "1.2e+13", "log10_rate_constant_per_s": {"rev-vdW-DF2": [10.9, 11.4, 11.7], "r²SCAN+rVV10": [10.5, 11.0, 11.4], "optB88-vdW": [10.7, 11.2, 11.5], "RPBE": [11.2, 11.6, 11.9], "range": [0.7, 0.6, 0.5], "range_without_RPBE": [0.4, 0.4, 0.3]}}, "from_the_gas": {"about": "Of an ideal gas that is trapped at every collision, and then either leaves or takes this step, on 15 sites a nm². It assumes a free way to where the path begins, which may be a ready hole in the layer, so the real chance may be orders of magnitude lower.", "collisions_per_site_and_s_at_10_Pa": [8600.0, 7800.0, 7200.0], "log10_chance_per_collision_if_the_way_in_is_free": {"rev-vdW-DF2": [0.0, 0.0, 0.0], "r²SCAN+rVV10": [0.0, 0.0, 0.0], "optB88-vdW": [0.0, 0.0, 0.0], "RPBE": [0.0, 0.0, -0.1], "range": [0.0, 0.0, 0.1], "range_without_RPBE": [0.0, 0.0, 0.0]}}}, "in_rev-vdW-DF2": {"apart": {"AlH3(N(CH3)3)*": "Al to 3 Ir; H to 1 Ir (×3); Al to a spectator's O", "H*": "H to 1 Ir"}, "along_the_path": {"before": {"eV_against_the_top_on_the_structures_mesh": -0.27, "parting_Al1–H16_Å": 1.94, "bonded": "Al to 3 Ir; H to 1 Ir (×3); Al to a spectator's O"}, "top": {"eV_against_the_top_on_the_structures_mesh": 0.0, "parting_Al1–H16_Å": 2.63, "bonded": "Al to 3 Ir; H to 1 Ir (×3); Al to a spectator's O"}, "after": {"eV_against_the_top_on_the_structures_mesh": -0.01, "parting_Al1–H16_Å": 2.9, "bonded": "Al to 3 Ir; H to 1 Ir (×2); H to 2 Ir; Al to a spectator's O"}}, "at_the_top": {"bonds_to_the_slab_Å": {"Al1–Ir(s)": [2.48, 2.48, 2.93], "H15–Ir(s)": [1.64], "H16–Ir(s)": [1.67], "H17–Ir(s)": [1.63]}, "own_bonds_Å": {"Al1–N6": 2.08, "C2–N6": 1.48, "N6–C7": 1.49, "N6–C11": 1.49, "Al1–H15": 1.92}, "bader_charge_e": 1.75, "bader_charges_e": {"Al1": 2.29, "C2": 0.25, "N6": -1.11, "C7": 0.25, "C11": 0.29}, "work_function_eV": {"the_layer_alone": 3.24, "with_it": 3.24}, "wavenumbers_cm-1": "372i 72 129 140 159 179 225 255 281 289 326 358 409 440 463 491 522 525 540 614 809 853 969 981 1030 1083 1100 1206 1219 1226 1381 1399 1416 1424 1439 1441 1452 1454 1469 1797 1929 2009 2910 2915 2925 2998 3002 3046 3048 3078 3084", "to_the_nearest_spectators_Å": ["Al1–O(l) 1.76", "H3–O(l) 2.09", "H4–O(l) 2.13"], "structure_Å": "Al1 0.00 0.00 1.92; C2 -1.19 -2.01 3.86; H3 -1.97 -2.09 3.11; H4 -0.44 -2.78 3.62; H5 -1.60 -2.17 4.87; N6 -0.52 -0.68 3.82; C7 -1.45 0.38 4.32; H8 -2.28 0.51 3.61; H9 -1.84 0.09 5.31; H10 -0.90 1.32 4.39; C11 0.66 -0.78 4.72; H12 1.16 0.19 4.79; H13 0.32 -1.11 5.72; H14 1.35 -1.52 4.31; H15 1.14 -1.48 1.51; H16 -0.32 2.45 1.04; H17 -1.88 -0.98 1.52; Ir(s) -1.82 -1.07 -0.10; Ir(s) 0.95 -1.12 -0.08; Ir(s) -0.49 1.29 -0.14; O(l) 1.08 1.11 2.76; O(l) -3.27 -3.12 1.82; O(l) -0.13 -3.83 1.80"}}, "notes": ["Some of the clean face's values are from a cell of another width."], "doubts": ["The barrier to getting through the layer from the gas has no estimate here, and may be what limits this step.", "Some of these results are doubtful; see the notes after them."], "notes_on_the_results": {"doubts": ["AlH3(N(CH3)3)* is 0.51 eV higher in rev-vdW-DF2 in the lowest pose found with no bond past the usual limit.", "In rev-vdW-DF2 1 of 5 starts of AlH3(N(CH3)3)* didn't stay as they were. The lowest of those became AlH2(N(CH3)3)* + H*, 0.52 eV above the given state, which may be short-lived.", "On PET-MAD 12 of 56 starts of AlH3(N(CH3)3)* broke up, so it may split where it reaches the slab, as most of those starts put it in a ready hole in the layer. Its state is only the lowest that stayed whole.", "On PET-MAD 40 of 112 starts of AlH3(N(CH3)3)* on the clean face broke up, so it may split as it lands. Its state is only the lowest that stayed whole."]}, "run_times": ["a search for a fragment's layers with the learned potential PET-MAD (276 atoms): 7,503 s on 16 vCPUs (AMD EPYC).", "anneals by molecular dynamics, and relaxations with a learned potential, and not DFT (220 atoms): 168 s on one shared H100.", "relaxations with a learned potential, and not DFT (220 atoms): 5 s on one shared H100.", "rev-vdW-DF2 relaxation of a slab in our DFT code, 5 runs (220 atoms): 433 to 1,259 s each on 16 vCPUs (AMD EPYC).", "a run of our DFT code that needed more memory (220 atoms): 724 s on 32 vCPUs (AMD EPYC).", "rev-vdW-DF2 single point on a slab in our DFT code, with a search for lower electronic states (220 atoms): 925 s on 60 vCPUs (Intel Xeon).", "a search for a fragment's poses with the learned potential PET-MAD (167 atoms): 2,840 s on 16 vCPUs (Intel Xeon).", "a search for a step's saddles with the learned potential PET-MAD, 2 runs (167 to 237 atoms): 990 to 5,926 s each on 16 vCPUs (AMD EPYC).", "a search for a fragment's poses among spectators with the learned potential PET-MAD (237 atoms): 4,815 s on 16 vCPUs (AMD EPYC).", "rev-vdW-DF2 search for a saddle and its ends in our DFT code, with the learned potential PET-MAD choosing the steps, 3 runs (237 atoms): 1,685 to 3,945 s each on 16 vCPUs (AMD EPYC, Intel Xeon).", "rev-vdW-DF2 single point on a slab in our DFT code, with a search for lower electronic states, 2 runs (220 to 237 atoms): 1,297 to 3,268 s each on 32 vCPUs (Intel Xeon).", "r²SCAN+rVV10 single point on a slab in our DFT code, with a search for lower electronic states, 2 runs (220 to 237 atoms): 532 to 690 s each on 32 vCPUs (AMD EPYC, Intel Xeon).", "optB88-vdW single point on a slab in our DFT code, with a search for lower electronic states, 2 runs (220 to 237 atoms): 193 to 316 s each on 32 vCPUs (Intel Xeon).", "RPBE single point on a slab in our DFT code, with a search for lower electronic states, 2 runs (220 to 237 atoms): 128 to 373 s each on 32 vCPUs (AMD EPYC, Intel Xeon).", "rev-vdW-DF2 single point on a slab in our DFT code, with a search for lower electronic states (220 atoms): 176 s on 16 vCPUs (AMD EPYC).", "rev-vdW-DF2 force constants of an adsorbate by finite differences in our DFT code, 3 runs (237 atoms): 2,159 to 2,886 s each on 16 vCPUs (AMD EPYC, Intel Xeon)."]}